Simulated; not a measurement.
{"step": "Cu(dmap)2* → Cu(dmap)* + dmap*", "covered_by": "C2H5*, 10 in the cell, or 5.5 a nm²", "abbreviations": {"dmap": "1-dimethylamino-2-propoxide, C5H12NO"}, "face": "θ-CuAl₂(001)", "about": "Part of a network of reactions for the thermal atomic layer deposition of CuAl2 on itself. The slab was cut from the crystal at rev-vdW-DF2's lattice (a = 6.044, c = 4.870 Å), and is 7.1 Å thick, with its lowest 55% of atoms held and Al outermost. In rev-vdW-DF2 it had the lowest surface energy of 29 endings of 9 low-index faces that aren't polar, each in its smallest cell, at chemical potentials midway between those of the film's equilibria with its two neighbouring solids. In rev-vdW-DF2's tests of this slab with Cl, CO and an adatom, a finer k-mesh than the energies' moved an energy of adsorption by up to 0.07 eV (5.8%), a wider cell (where the site was the same) by 0.02 eV (1.8%), and more held layers by 0.10 eV (8.0%), where the percentages are of those energies' mean size. The film is taken to be this form of the crystal, though it may grow in another, or be amorphous.", "method": "Plane-wave PAW DFT in our DFT code. rev-vdW-DF2 made the structures and vibrations, from starts that learned potentials proposed, and r²SCAN+rVV10, optB88-vdW and RPBE are single points on those structures. optB88-vdW is close kin to rev-vdW-DF2, so their agreement shows little. RPBE has no dispersion, so it binds large fragments too weakly, to the slab and to each other. A star marks what is adsorbed. Energies are electronic, with no zero-point energy unless they say so. PET-MAD ran with D3 dispersion. The slab is Al80Cu30, with its lowest 60 atoms held, in a cell of 1.83 nm² by 27.5 Å, with a dipole correction. Its k-mesh is 2×2 shifted for structures and 3×3 for energies, which are extrapolated from a Gaussian smearing of 0.2 eV. Each energy had a search for lower electronic states. rev-vdW-DF2's also tested for a magnet, and the other methods have spin only where it found one. In a bond or a structure the slab's atoms are marked (s) and the layer's (l), and z is from the slab's highest atom under the layer alone. Atoms count as bonded within 1.22 times the sum of their covalent radii plus 0.1 Å, and hollows of different stacking aren't told apart. Wavenumbers are with the slab held still, so by the reduced mass the stretch of a bond to one of its atoms is too low, by up to about half where that atom is much the lighter. The layer is held still too, so the stretch of a heavy atom's bond to one of its light atoms can be several times too low. The layer's copies are spectators, and whatever the equation names is added to them. Every structure has that same count, which stay whole on the slab but are arranged anew, and its energy is taken against the layer alone, as its own search arranged it, which needn't be the lowest way. What is added can squeeze the spectators into the rest of a small cell, which can cost more than on a wide face at this coverage. Only a metal atom that is added, bare or in a complex, may bond to spectators, and not if one of its ligands is their like. Any other bond to one counts as another species, and so as another step. Whether such a layer would form, or last at a process's temperature, isn't tested here. Each reactant and product is at its lowest found, in a cell of its own with the whole layer. But Cu(dmap)2* was sought by landing the free molecule, so a lower form may lie behind a barrier. A path may pass through such a form, and the values still count from the given one.", "the_layer_alone_in_rev-vdW-DF2": {"copies_by_their_bonds": {"C to 1 Al": 10}, "it_rebuilds_the_face": "It moves atoms of the slab by up to about 1.0 Å."}, "search": "The learned potential PET-MAD began 32 scans, tried tops in 96 further arrangements of the spectators, and refined the lowest. A further search put DFT's top on the clean face among the spectators. DFT tried only the lowest few paths, and a lower one may exist. Moves between sites, of the spectators too, are taken to be faster than the step.", "known_errors": ["Against 15 barriers of small molecules on Ru, Rh, Ir and NiAl, derived from measurements (three are those of functionals that match molecular beams, one of them RPBE), the mean absolute error was 0.41 eV (46% of the mean size) in rev-vdW-DF2, 0.50 (55%) in r²SCAN+rVV10, 0.35 (39%) in optB88-vdW and 0.16 (18%) in RPBE. On average rev-vdW-DF2 put the 7 from the gas 0.56 eV (77%) too low, the 5 splittings on the surface 0.29 eV (31%) too low and the 3 recombinations 0.28 eV (22%) too high. In rev-vdW-DF2, 29 differences between them of over 0.2 eV (0.87 on average) were 58% off, and 86% had the right sign. So rev-vdW-DF2 missed our pass mark (0.2 eV and 25%, with differences under 50% off and 85% right in sign). RPBE met it. Trends between faces are barely tested. No measured case had a halogen, a precursor or a large ligand, or was on Mo or a silicide.", "In all 26 whole reactions that were checked against tabulated enthalpies (of metal halides, carbonyls and RuO₄), all four methods put the way from the gaseous precursor to the film too far uphill, by a mean 1.6 to 1.9 eV a molecule (47% to 57% of the mean size). Their spread doesn't show this error, and how it's shared among the steps is unknown.", "That check is of clean faces. Among spectators only two values were checked, water's binding among O on Ru and CO's barrier to burning among O on Rh (with 0.44 of a layer, against the measured 0.5), and the mean absolute error was 0.18 eV (20% of the mean size) in rev-vdW-DF2, 0.33 (37%) in r²SCAN+rVV10, 0.18 (21%) in optB88-vdW and 0.27 (30%) in RPBE. These are too few for a pass.", "A lower arrangement may exist. A fragment that is no step's reactant has seldom had such a start.", "Of 161 random states and tops on covered faces, a search twice as long from another seed found one lower by over 0.1 eV for 29 (18%), by 1.12 eV at most, and only a higher one for 25. It found one for 1 of the 2 that had none.", "In 14 random cases with no spin in the narrower cells, VASP's r²SCAN+rVV10 gave the saddles' heights over their two ends within 0.008 eV of this program's on average (1.0% of their mean size), and 0.04 eV at worst."], "outcome": "The top is a saddle that was converged on DFT's forces, with a negative curvature along its mode. DFT relaxations from its two sides gave the structures before and after it. Those could stop at 0.05 eV/Å, so either may be a shelf and no true minimum.", "top_above_the_reactants_eV": {"covered": {"r²SCAN+rVV10": 0.83, "optB88-vdW": 0.49, "RPBE": 0.53}, "clean": {"rev-vdW-DF2": 0.18, "r²SCAN+rVV10": 0.24, "optB88-vdW": 0.15, "RPBE": 0.06}}, "top_above_the_free_molecule_eV": {"covered": {"r²SCAN+rVV10": -0.59, "optB88-vdW": -0.76, "RPBE": 3.55, "signs": "differ, but only by RPBE's"}, "clean": {"rev-vdW-DF2": -4.66, "r²SCAN+rVV10": -4.82, "optB88-vdW": -4.87, "RPBE": -2.59}}, "rise_of_the_top_from_the_clean_face_eV": {"r²SCAN+rVV10": 4.23, "optB88-vdW": 4.11, "RPBE": 6.14, "signs": "agree"}, "rates": {"about": "By transition-state theory, at kT/h over the highest in free energy of the top and the two sides, with no tunnelling, diffusion or count of equivalent paths. Where two fragments meet, a constant is per site, and is to be multiplied by both coverages. The adsorbate's atoms vibrate harmonically on a rigid slab, with imaginary modes and those under 50 cm⁻¹ raised to that, which understates the entropy of what is loosely bound. They leave out the layer's own vibrations and the entropy of its arrangements. The products apart have no energy here, so no rise to them is counted.", "°C": [200, 300, 400], "forward": {"rev-vdW-DF2_zero_point_change_to_the_top_eV": 0.01, "rev-vdW-DF2_prefactor_over_the_top_at_300_°C_per_s": "1.9e+12", "log10_rate_constant_per_s": {"rev-vdW-DF2": [6.5, 7.5, 8.2], "r²SCAN+rVV10": [3.4, 5.0, 6.0], "optB88-vdW": [7.0, 8.0, 8.6], "RPBE": [6.5, 7.5, 8.2], "range": [3.6, 3.0, 2.6], "range_without_RPBE": [3.6, 3.0, 2.6]}}, "from_the_gas": {"about": "Of an ideal gas that is trapped at every collision, and then either leaves or takes this step, on 15 sites a nm². It assumes a free way to where the path begins, which may be a ready hole in the layer, so the real chance may be orders of magnitude lower.", "collisions_per_site_and_s_at_10_Pa": [4900.0, 4500.0, 4100.0], "log10_chance_per_collision_if_the_way_in_is_free": {"rev-vdW-DF2": [-5.6, -6.1, -6.4], "r²SCAN+rVV10": [-3.9, -4.7, -5.3], "optB88-vdW": [-2.1, -3.3, -4.0], "RPBE": [-48.0, -41.1, -36.2], "range": [45.9, 37.8, 32.2], "range_without_RPBE": [3.5, 2.8, 2.4]}}}, "in_rev-vdW-DF2": {"apart": {"Cu(dmap)2*": "Cu to 3 Al; O to 1 Al; O to 2 Al"}, "along_the_path": {"before": {"eV_against_the_top_on_the_structures_mesh": -0.37, "parting_Cu1–O8_Å": 2.11, "bonded": "Cu to 3 Al; O to 1 Al; O to 2 Al"}, "top": {"eV_against_the_top_on_the_structures_mesh": 0.0, "parting_Cu1–O8_Å": 3.22, "bonded": "Cu to 2 Al and 1 Cu; O to 1 Al; O to 2 Al"}, "after": {"eV_against_the_top_on_the_structures_mesh": -0.1, "parting_Cu1–O8_Å": 4.0, "bonded": "Cu to 3 Al and 1 Cu; O to 1 Al; O to 2 Al"}}, "at_the_top": {"bonds_to_the_slab_Å": {"Cu1–Al(s)": [2.31, 2.46], "Cu1–Cu(s)": [2.75], "O8–Al(s)": [1.79], "O27–Al(s)": [1.9, 1.9]}, "own_bonds_Å": {"C2–C6": 1.53, "C6–O8": 1.44, "C6–C9": 1.55, "C9–N12": 1.47, "N12–C13": 1.46, "N12–C17": 1.46, "C21–C25": 1.52, "C25–O27": 1.47, "C25–C28": 1.53, "Cu1–N31": 2.02, "C28–N31": 1.48, "N31–C32": 1.47, "N31–C36": 1.48}, "bader_charge_e": -2.08, "bader_charges_e": {"Cu1": -0.39, "C2": 0.02, "C6": 0.51, "O8": -1.34, "C9": 0.32, "N12": -0.94, "C13": 0.33, "C17": 0.34, "C21": 0.02, "C25": 0.44, "O27": -1.45, "C28": 0.29, "N31": -0.97, "C32": 0.3, "C36": 0.29}, "work_function_eV": {"the_layer_alone": 4.19, "with_it": 3.45}, "wavenumbers_cm-1": "29i 64 73 98 105 110 118 136 141 151 161 169 189 194 211 226 234 242 263 275 278 290 294 309 323 343 348 371 389 392 427 433 456 469 485 497 533 561 581 813 837 855 856 888 904 921 926 1003 1016 1029 1031 1034 1049 1077 1081 1082 1091 1099 1114 1140 1163 1166 1183 1228 1241 1260 1277 1282 1289 1315 1329 1338 1359 1362 1373 1389 1393 1403 1413 1426 1427 1429 1431 1434 1435 1440 1441 1446 1450 1451 1452 1461 1470 2779 2789 2804 2868 2891 2897 2901 2929 2950 2970 2977 2977 2998 3016 3021 3025 3033 3037 3043 3048 3050 3066 3072 3132", "to_the_nearest_spectators_Å": ["H29–H(l) 1.76", "H26–H(l) 1.85", "H5–H(l) 1.89"], "structure_Å": "Cu1 0.00 0.00 0.99; C2 -3.60 -1.39 4.06; H3 -2.53 -1.52 4.30; H4 -4.15 -1.41 5.00; H5 -3.91 -2.26 3.47; C6 -3.84 -0.08 3.31; H7 -4.90 -0.03 3.00; O8 -3.01 0.02 2.14; C9 -3.61 1.12 4.28; H10 -2.88 0.83 5.07; H11 -3.16 1.94 3.70; N12 -4.83 1.64 4.89; C13 -4.56 2.90 5.58; H14 -3.87 2.77 6.45; H15 -5.50 3.34 5.95; H16 -4.09 3.61 4.88; C17 -5.47 0.72 5.83; H18 -5.81 -0.19 5.32; H19 -6.35 1.21 6.27; H20 -4.78 0.43 6.66; C21 1.13 4.31 2.62; H22 1.93 4.20 3.36; H23 0.22 4.66 3.13; H24 1.45 5.07 1.90; C25 0.90 2.97 1.93; H26 1.87 2.52 1.66; O27 0.18 3.16 0.67; C28 0.17 2.07 2.92; H29 -0.92 2.20 2.83; H30 0.45 2.41 3.94; N31 0.46 0.62 2.86; C32 1.88 0.36 3.12; H33 2.03 -0.72 3.24; H34 2.20 0.88 4.05; H35 2.48 0.71 2.28; C36 -0.33 -0.01 3.94; H37 -0.12 0.50 4.90; H38 -1.39 0.08 3.69; H39 -0.06 -1.06 4.04; Cu(s) 1.23 0.37 -1.44; Al(s) -0.50 1.86 -0.54; Al(s) -0.76 -1.27 -0.79; Al(s) -3.16 -0.12 0.37; Al(s) 0.53 4.55 -0.58; H(l) -2.09 3.24 2.03; H(l) 3.55 3.25 1.94; H(l) -4.48 -3.55 2.21"}}, "notes": ["On the clean face, the Cu–O distance is already 2.28 Å in the minimum before the saddle, which is past what counts as a bond. ", "In RPBE the reactant lies above the free molecule at this structure, so barriers and rates from that state mean little there."], "doubts": ["The barrier to getting through the layer from the gas has no estimate here, and may be what limits this step.", "Some of these results are doubtful; see the notes after them."], "notes_on_the_results": {"doubts": ["Cu(dmap)2*, with the layer, moves an atom of the slab by about 1.17 Å, so it doesn't simply lie on the face as that was cut.", "In rev-vdW-DF2 1 of 4 starts of Cu(dmap)2* didn't stay as they were. The lowest of those became Cu(dmap)* + dmap*, 0.39 eV above the given state, which may be short-lived.", "On PET-MAD 33 of 112 starts of Cu(dmap)2* broke up, so it may split where it reaches the slab, as most of those starts put it in a ready hole in the layer. Its state is only the lowest that stayed whole.", "Cu(dmap)2* on the clean face is 0.27 eV higher in rev-vdW-DF2 in the lowest pose found with no bond past the usual limit.", "The top, with the layer, moves an atom of the slab by about 1.23 Å, so it doesn't simply lie on the face as that was cut."]}, "run_times": ["a search for a fragment's layers with the learned potential PET-MAD (250 atoms): 13,438 s on 16 vCPUs (AMD EPYC).", "anneals by molecular dynamics, and relaxations with a learned potential, and not DFT (180 atoms): 145 s on one shared H100.", "relaxations with a learned potential, and not DFT (180 atoms): 3 s on one shared H100.", "rev-vdW-DF2 relaxation of a slab in our DFT code, 5 runs (180 atoms): 148 to 1,293 s each on 16 vCPUs (AMD EPYC, Intel Xeon).", "rev-vdW-DF2 single point on a slab in our DFT code, with a search for lower electronic states, 3 runs (180 atoms): 61 to 376 s each on 16 vCPUs (AMD EPYC).", "a search for a fragment's poses with the learned potential PET-MAD (149 atoms): 1,717 s on 16 vCPUs (AMD EPYC).", "a search for a step's saddles with the learned potential PET-MAD, 3 runs (149 to 219 atoms): 771 to 6,177 s each on 16 vCPUs (AMD EPYC, Intel Xeon).", "a search for a fragment's poses among spectators with the learned potential PET-MAD (219 atoms): 7,949 s on 16 vCPUs (AMD EPYC).", "rev-vdW-DF2 search for a saddle and its ends in our DFT code, with the learned potential PET-MAD choosing the steps, 2 runs (219 atoms): 362 to 4,865 s each on 16 vCPUs (AMD EPYC, Intel Xeon).", "r²SCAN+rVV10 single point on a slab in our DFT code, with a search for lower electronic states (180 atoms): 336 s on 16 vCPUs (AMD EPYC).", "optB88-vdW single point on a slab in our DFT code, with a search for lower electronic states (180 atoms): 128 s on 16 vCPUs (Intel Xeon).", "RPBE single point on a slab in our DFT code, with a search for lower electronic states (180 atoms): 129 s on 16 vCPUs (AMD EPYC).", "rev-vdW-DF2 single point on a slab in our DFT code, with a search for lower electronic states (219 atoms): 201 s on 32 vCPUs (AMD EPYC).", "r²SCAN+rVV10 single point on a slab in our DFT code, with a search for lower electronic states (219 atoms): 531 s on 32 vCPUs (Intel Xeon).", "optB88-vdW single point on a slab in our DFT code, with a search for lower electronic states (219 atoms): 56 s on 32 vCPUs (AMD EPYC).", "RPBE single point on a slab in our DFT code, with a search for lower electronic states (219 atoms): 211 s on 32 vCPUs (Intel Xeon).", "rev-vdW-DF2 force constants of an adsorbate by finite differences in our DFT code, 7 runs (219 atoms): 896 to 2,167 s each on 16 vCPUs (AMD EPYC, Intel Xeon)."]}